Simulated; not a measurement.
{"formula": "Pd8As2Se", "space_group": "C2/m", "property": "plasma frequency and Fermi velocity", "method": {"name": "r²SCAN", "program": "The DFT code and BoltzTraP2 26.3.1", "known_error": "In our tests on 28 metals, its plasma frequencies missed the measured ones by 13% in the median and were mostly too high, most of all in the magnets Fe and FeSn, at 1.7 and 2.6 times the measured."}, "notes": ["BoltzTraP2 interpolated the bands from 952 irreducible k-points. The sums over the Fermi surface are at 300 K, without spin–orbit coupling. The plasma frequency is Drude's, unscreened. All electrons are taken to have one mean free path λ, which isn't calculated. Correlations that make electrons heavier are left out."], "structure": {"cell": {"a": 14.815, "b": 4.028, "c": 6.154, "beta": 109.95}, "sites": [["Pd", "4i", 0.0914, 0, 0.4609], ["Pd", "4i", 0.173, 0, 0.9626], ["Pd", "4i", 0.3006, 0, 0.6896], ["Pd", "4i", 0.4681, 0, 0.233], ["As", "4i", 0.318, 0, 0.312], ["Se", "2a", 0, 0, 0]], "relaxed_in": "r²SCAN", "starting_structure": "a calculated one from the Alexandria database"}, "values": {"plasma_frequency_eV": 3.69, "rms_fermi_velocity_1e5_m_per_s": 3.88, "resistivity_times_mean_free_path_1e-16_ohm_m2": 15.7, "lowest_plasma_frequency_eV": 3.01, "highest_plasma_frequency_eV": 4.19, "resistivity_times_mean_free_path_along_best_axis_1e-16_ohm_m2": 12.2, "resistivity_times_mean_free_path_along_worst_axis_1e-16_ohm_m2": 22.0}, "ground_state": {"method": "r²SCAN", "program": "dft", "energy_above_hull_meV_per_atom": 46, "magnetic_order": "none"}, "notes_on_the_results": {"notes": ["The plasma frequency is 4.19 eV at 4° from c, 3.78 along b and 3.01 at 4° from the normal to the bc plane, with a root mean square of 3.69. On their own k-mesh, these sums have 0.54 states per eV and atom at the Fermi level.", "The resistivity times λ is 12.2 × 10⁻¹⁶ Ω m² at 2° from c, 15.7 along b and 22.0 at 2° from the normal to the bc plane, with a harmonic mean of 15.7."]}, "run_times": {"this_property": ["r²SCAN single point with band energies, 5 runs (11 atoms, 288 k-points): from 11 s (bands at 128 k-points) to 46 s (bands at 320 k-points) on 16 vCPUs, summing to 2.4 min.", "BoltzTraP2, band interpolation and Boltzmann transport, 3 runs (11 atoms, 6 bands): from 4 s (128 irreducible k-points) to 5 s (952 irreducible k-points) on 4 vCPUs (Intel Xeon), summing to 14 s.", "Together these used 39 vCPU-minutes."]}}